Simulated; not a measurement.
{"formula": "HfZrS6", "space_group": "Pm", "property": "electric field gradients and quadrupole couplings", "method": {"name": "r²SCAN+rVV10", "program": "dft", "known_error": "In our tests on 74 crystals, 83 quadrupole couplings of various elements lay typically 10% from the measured ones, and within 25% four times in five, though small ones can be far off."}, "notes": ["The gradients are for atoms at rest. Vzz is the tensor's principal value of largest size. A coupling is the size of eQVzz/h, for the isotope's tabulated quadrupole moment Q (Stone, IAEA, INDC(NDS)-0833, 2021). A site's number counts its element's sites in the structure's order.", "Spin–orbit coupling is left out, which can move the gradients at and beside Hf. In our tests it moved some heavy elements' by next to nothing, and Bi's in Bi₂Se₃ by over half.", "The remaining notes are on the crystal's structure and ground state.", "The gap in r²SCAN+rVV10 is typically 20 to 30% too narrow, by our tests."], "values": {"sites": {"Hf": {"Vzz_1e21_V_per_m2": -3.08, "asymmetry": 0.2, "isotope": "177Hf", "quadrupole_coupling_size_MHz": 251, "highest_NQR_line_MHz": 53.6}, "Zr": {"Vzz_1e21_V_per_m2": 0.81, "asymmetry": 0.39, "isotope": "91Zr", "quadrupole_coupling_size_MHz": 3.43, "highest_NQR_line_MHz": 0.999}, "S1": {"Vzz_1e21_V_per_m2": 22.4, "asymmetry": 0.1, "Vzz_axis": "towards a neighbouring S", "isotope": "33S", "quadrupole_coupling_size_MHz": 37.7, "highest_NQR_line_MHz": 18.9}, "S2": {"Vzz_1e21_V_per_m2": -1.82, "asymmetry": 0.7, "Vzz_axis": "along b", "isotope": "33S", "quadrupole_coupling_size_MHz": 3.06, "highest_NQR_line_MHz": 1.65}, "S3": {"Vzz_1e21_V_per_m2": 22.6, "asymmetry": 0.1, "Vzz_axis": "towards a neighbouring S", "isotope": "33S", "quadrupole_coupling_size_MHz": 37.9, "highest_NQR_line_MHz": 19.0}, "S4": {"Vzz_1e21_V_per_m2": 23.0, "asymmetry": 0.13, "Vzz_axis": "towards a neighbouring S", "isotope": "33S", "quadrupole_coupling_size_MHz": 38.6, "highest_NQR_line_MHz": 19.3}, "S5": {"Vzz_1e21_V_per_m2": 23.1, "asymmetry": 0.12, "Vzz_axis": "towards a neighbouring S", "isotope": "33S", "quadrupole_coupling_size_MHz": 38.8, "highest_NQR_line_MHz": 19.5}, "S6": {"Vzz_1e21_V_per_m2": -1.58, "asymmetry": 0.7, "Vzz_axis": "along b", "isotope": "33S", "quadrupole_coupling_size_MHz": 2.65, "highest_NQR_line_MHz": 1.43}}}, "structure": {"cell": {"a": 5.125, "b": 3.616, "c": 9.001, "beta": 97.41}, "sites": [["Hf", "1a", 0, 0, 0], ["Zr", "1b", 0.4303, 0.5, 0.6905], ["S", "1a", 0.1865, 0, 0.516], ["S", "1a", 0.478, 0, 0.9007], ["S", "1a", 0.5898, 0, 0.5132], ["S", "1b", 0.2441, 0.5, 0.1722], ["S", "1b", 0.839, 0.5, 0.175], ["S", "1b", 0.9532, 0.5, 0.7931]], "relaxed_in": "r²SCAN+rVV10", "starting_structure": "a calculated one from the Materials Project"}, "ground_state": {"method": "r²SCAN+rVV10", "program": "dft", "energy_above_hull_meV_per_atom": 0, "magnetic_order": "none"}, "notes_on_the_results": {"notes": ["By Löwdin's projections, S3's p orbital along the axis of Vzz holds 1.06 electrons, and the two across it 1.62 each on average; S4's p orbital along the axis of Vzz holds 1.06 electrons, and the two across it 1.62 each on average; S5's p orbital along the axis of Vzz holds 1.05 electrons, and the two across it 1.62 each on average. These counts move charge from anions to cations, so they compare only between sites with like neighbours, and to about 0.03 electron. In our tests such counts followed large changes of a gradient, but not always those of about 10%."]}, "run_times": {"this_property": ["r²SCAN+rVV10 single point with electric field gradients (8 atoms, 252 k-points): 21 s on 4 vCPUs (AMD EPYC).", "r²SCAN+rVV10 single point (8 atoms, 252 k-points): 29 s on 4 vCPUs (AMD EPYC).", "Together these used 3.3 vCPU-minutes."]}}